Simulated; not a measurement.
{"formula": "CaMg6In4", "space_group": "P-6m2", "property": "optical response and colour of a metal", "method": {"name": "r²SCAN", "program": "dft", "known_error": "In our tests on 21 metals, its reflectance near 633 nm missed the measured one by 4 percentage points in the median, but by 19 to 28 in copper, TiN and AuAl₂, and in an earlier test by 38 in VN."}, "notes": ["The spectrum is that of independent particles, without local fields or spin–orbit coupling. The free electrons' damping isn't calculated, but taken as 0.1 eV. The transitions between bands are smeared by 0.1 eV, and their lifetimes, which would smooth peaks and dips, are left out.", "A reflectance is a flat surface's at normal incidence, and the colour is that of its mirror reflection in daylight. They and ε are means over polarisations. The film is free-standing and has that mean ε, and the sunlight is AM1.5G. The sphere is far smaller than the wavelength, and a value for a range is a mean over photon energy.", "The lowest plasmon is taken as the first energy at which ε₁ rises through zero with an ε₂ under 2, or under 5 if that zero is sharp. The strongest peak of energy loss can lie far higher. Over 8 eV ε₁ often grazes zero, so the plasmon can be many eV wide, and another zero could have counted. Its energy hasn't been tested against measurement."], "values": {"unscreened_plasma_energy_of_free_electrons_eV": 4.31, "least_unscreened_plasma_energy_over_polarisations_eV": 4.16, "polarisation_of_plasmon_and_onset": "none, as they are those of the mean ε", "lowest_plasmon_eV": 11.16, "interband_onset_eV": null, "reflectance_percent": {"450 nm": 76, "550 nm": 72, "633 nm": 69, "650 nm": 68}, "permittivity_at_633_nm": {"ε1": -11, "ε2": 36}, "interband_ε2": {"0.5 eV": 96, "0.75 eV": 70, "1 eV": 47, "1.25 eV": 28, "1.5 eV": 31, "2 eV": 34, "3 eV": 9.1, "5 eV": 2.0}, "plasmonic_quality_−ε1/ε2_at_633_nm": 0.31, "colour_CIELAB": {"L*": 88, "a*": -2, "b*": -3, "C*": 3}, "sunlight_absorbed_by_an_opaque_piece_percent": 29, "daylight_through_a_10_nm_film_percent": 13, "width_of_hyperbolic_range_eV": 0.0, "absorption_of_a_small_sphere_in_water_um2_per_um3": {"400 to 700 nm": 9.6, "700 to 1350 nm": 4.1}, "mean_interband_ε2_from_800_to_2500_nm": 50}, "structure": {"cell": {"a": 8.323, "c": 4.57}, "sites": [["Ca", "1a", 0, 0, 0], ["Mg", "3j", 0.5334, 0.4666, 0], ["Mg", "3k", 0.2064, 0.7936, 0.5], ["In", "1c", "1/3", "2/3", 0], ["In", "3k", 0.8044, 0.1956, 0.5]], "relaxed_in": "r²SCAN", "starting_structure": "a calculated one from the Alexandria database"}, "ground_state": {"method": "r²SCAN", "program": "dft", "energy_above_hull_meV_per_atom": 54, "magnetic_order": "none"}, "notes_on_the_results": {"notes": ["The free electrons' plasma energy is 4.31 eV (4.2 across c and 4.6 along c). With the transitions between bands, the lowest plasmon lies at 11.16 eV, where the mean ε₁ rises through zero and ε₂, with the free electrons' part, is 0.13.", "The mean ε₂ of the transitions between bands is already over 1 at 0.3 eV, the lowest energy that is looked at, so no onset is given. A clear window, in which it stays under 1 just above the plasmon, is looked for only where the plasmon lies under 5 eV.", "The absorption of a small sphere of it in water has no strong, clear peak between 0.5 and 5 eV, but rises to 178 μm² per μm³ by 5 eV. The sphere's plasmon needs ε₁ near −3.5 and a small ε₂.", "From 1.36 eV to 1.92 eV, ε₁ is negative for one polarisation and positive for another. But to count as hyperbolic it has to be larger in size than ε₂ in both, and no such range is 0.05 eV wide. Within that stretch it comes nearest at 1.68 eV, where ε is −14 + 31i across c and 14 + 26i along c."]}, "run_times": {"this_property": ["r²SCAN single point with independent-particle optics (11 atoms, 270 k-points, 143 bands, k·p interpolation between the k-points): 1.9 min on 4 vCPUs (AMD EPYC)."]}}